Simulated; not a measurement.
{"step": "H in the O vacancy → the vacancy + H on a nearby anion, in a cell of charge +1", "site": "a vacancy of O", "place": "0.6 Å into the amorphous SiO₂ from interface 1, orthorhombic Hf₀.₅Zr₀.₅O₂(100) under amorphous SiO₂", "stack": "orthorhombic Hf₀.₅Zr₀.₅O₂(100) on amorphous SiO₂", "series": ["the reactions of one O vacancy (at O145, a vacancy of O) in a stack of orthorhombic Hf₀.₅Zr₀.₅O₂(100) on amorphous SiO₂, by the reagent", "the step H in the O vacancy → the vacancy + H on a nearby anion, in a cell of charge +1, at the O vacancy of amorphous SiO₂ in a stack of orthorhombic Hf₀.₅Zr₀.₅O₂(100) on amorphous SiO₂, by its depth at interface 1, orthorhombic Hf₀.₅Zr₀.₅O₂(100) under amorphous SiO₂", "H in the O vacancy → the vacancy + H on a nearby anion, in a cell of charge +1, at the vacancy that O145 leaves in a stack of orthorhombic HfO₂(100) on amorphous SiO₂, and in stacks of the same bonding, by the share of Zr among Hf and Zr"], "model": "The clean cell has 261 atoms and is 11.3 × 11.3 Å in the plane. It repeats 13 Å of orthorhombic Hf₀.₅Zr₀.₅O₂ and 13 Å of amorphous SiO₂, with no vacuum. The periodic stack has 13 Å of orthorhombic Hf₀.₅Zr₀.₅O₂(100), at its own lattice, and 13 Å of amorphous SiO₂, with two abrupt interfaces and no hydrogen. The crystal's longest axis is normal to the interfaces, so it is polarised along them, and not across them. The glass was melted and quenched between the crystal's faces, with springs to keep the crystal whole, on the learned potential NEP89, and then annealed on the learned potential PET-MAD, while a restraint kept the layers from polarising along the normal. This one was chosen from 8 that r²SCAN relaxed, by their energies, gaps, built-in fields and odd coordinations. It was made with Hf, of which Zr then replaced half, in an ordered pattern. r²SCAN aged it by keeping whichever of 252 local disturbances lowered it, and relaxed its atoms and its period. It is one model of many possible local structures.", "method": "Plane-wave PAW DFT in our DFT code, with waves that fade out about a cutoff of 510 eV and end at 561, the one k-point (¼, ¼, ¼) and 0.01 eV of Gaussian smearing. A model of springs sketched routes for this step, with its possible partners and the sides from which they meet. A learned potential followed those, and proposed 4 routes. The meta-GGA r²SCAN took a single point at each one's top, and relaxed the ends of the lowest 2, with all atoms free in a fixed lattice. It ran a climbing-image nudged elastic band of five inner images on 2 of them, and the one with about the lowest top is given, with a preference for the named bonds and for low ends. The screened hybrid HSE06 then relaxed that route's ends and band again. The values in the double range-separated hybrid HISS are single points on HSE06's structures. A charge's periodic images are removed by this study's own solution of Komsa and Pasquarello's model for layered dielectrics. A band edge is the bulk's in the same functional, lined up by the potential in its layer. Every functional's start, top and end were solved with a search for lower electronic states. This is one step at one site of one model, and another mechanism can be lower. The energies have no vibrations, tunnelling or temperature.", "known_errors": "Against 10 measured activation energies of H₂'s reaction with dangling bonds and of the H's loss, with zero-point terms, HSE06 was 0.35 eV off on average (16% of their size). That missed our marks, but beat predicting no change between like cases. The others' mean misses were: HISS 0.36 eV (17%), r²SCAN 0.39 eV (18%). At the Si and Ge of a channel, its barriers counted from H₂ in the gas were on average 0.33 eV too low (21%), and its energies to free an H atom 0.48 eV too high (18%). Some of the measured barriers count from H₂ dissolved in the oxide, which could move that first error by 0.1 eV (6%) either way. Those are all in Si, SiGe, SiC or SiO₂, and no other material's, passivant's or step's energy was checked. In 162 cases drawn at random, a wider search from another seed found a top over 0.1 eV lower in r²SCAN for 11, by up to 1.05 eV (65% of its barrier). In 124 cases, VASP's r²SCAN barrier on the same structures differed by 0.01 eV on average (0.9%).", "conventions": "The reaction energy is the end's less the start's. Each is this route's own local minimum, with the reactants or the products side by side, and their lowest form can lie well under it. Atoms keep their numbers in the clean stack, but for added ones and the site's own H, which follow those, and z runs across the layers. Each near atom is given in one periodic image, so a bond may cross the cell's edge. An IAO charge is an atom's charge in our DFT code's intrinsic atomic orbitals. This thin cell's gap is wider than the bulk's, so it can hold a carrier on atoms that it would leave in a thick layer.", "bonds_in_HSE06": {"broken": ["Zr42–O197", "Si154–H262"], "formed": ["Zr42–O199", "Hf48–O250", "O197–H262"]}, "barrier_eV": {"HSE06": 2.3, "HISS": 2.51, "r²SCAN": 2.39}, "reverse_barrier_eV": {"HSE06": 0.41, "HISS": 0.44, "r²SCAN": 0.4}, "reaction_energy_eV": {"HSE06": 1.89, "HISS": 2.07, "r²SCAN": 1.99}, "agreement_of_the_functionals": {"spread_of_the_barrier": "0.21 eV, or 9% of HSE06's barrier", "all_give_the_reaction_energy_one_sign": true}, "paths": {"HSE06": {"distance_along_it_angstrom": [0.0, 0.89, 1.69, 2.62, 3.5, 4.4, 5.17], "uncorrected_energy_eV": [0.0, 0.05, 0.57, 2.32, 2.1, 1.91, 1.88], "lengths_angstrom": {"Zr42–O197": [2.59, 3.0, 3.17, 3.39, 3.26, 3.08, 2.96], "Zr42–O199": [3.13, 2.66, 2.55, 2.53, 2.53, 2.59, 2.79], "Hf48–O250": [3.32, 3.38, 3.46, 3.49, 3.3, 2.98, 2.53], "Hf48–H262": [2.82, 2.81, 2.61, 2.37, 2.56, 2.75, 2.86], "Si154–H262": [1.47, 1.46, 1.51, 2.17, 2.81, 3.48, 3.89], "O197–H262": [2.8, 2.53, 1.98, 1.04, 0.97, 0.96, 0.96]}}, "r²SCAN": {"distance_along_it_angstrom": [0.0, 0.93, 1.76, 2.73, 3.56, 4.38, 5.13], "uncorrected_energy_eV": [0.0, 0.05, 0.65, 2.41, 2.2, 2.02, 1.98], "lengths_angstrom": {"Zr42–O197": [2.55, 2.92, 3.17, 3.36, 3.24, 3.08, 2.95], "Zr42–O199": [3.11, 2.65, 2.52, 2.5, 2.5, 2.53, 2.69], "Hf48–O250": [3.26, 3.33, 3.42, 3.43, 3.27, 2.94, 2.51], "Hf48–H262": [2.8, 2.78, 2.57, 2.36, 2.57, 2.75, 2.86], "Si154–H262": [1.47, 1.46, 1.51, 2.23, 2.87, 3.49, 3.92], "O197–H262": [2.86, 2.59, 1.96, 1.04, 0.97, 0.97, 0.96]}}}, "hydrogen's_vibrations_in_r²SCAN": {"moving_atoms_with_all_others_held": ["H262"], "harmonic_modes_per_cm": {"start": [852, 908, 2216], "top": [375, 1366, 2335], "end": [428, 873, 3680]}, "note": "The top's unstable mode needs atoms that are held here, so it isn't among these, and the top's zero-point term keeps a mode too many.", "zero_point_energy_to_add_eV": {"barrier": {"H": 0.006, "D": 0.004}, "reverse_barrier": {"H": -0.056, "D": -0.04}, "reaction_energy": {"H": 0.062, "D": 0.044}}}, "rates": {"about": "Estimates as (kT/h) exp(−barrier/kT), with any zero-point term above, and with no entropy or tunnelling. They are for atoms that already lie as at that end, so the supply of a reactant isn't in them. A barrier under 0.15 eV has none, nor has a path with no top between its ends, or an end that is held or that lies over a dip. The isotope ratio is from the harmonic partition functions of the modes above. An error of 0.1 eV is a factor of 18 at 125 °C, and of 6 at 400 °C.", "forward at 125 °C": {"log10_per_second": {"HSE06": -16.3, "HISS": -18.9, "r²SCAN": -17.4}, "spread_in_decades": 2.6, "rate_over_that_with_D_for_every_moving_H": 0.9}, "forward at 400 °C": {"log10_per_second": {"HSE06": -4.1, "HISS": -5.7, "r²SCAN": -4.8}, "spread_in_decades": 1.6, "rate_over_that_with_D_for_every_moving_H": 0.9}, "reverse at 125 °C": {"log10_per_second": {"HSE06": 8.4, "HISS": 8.1, "r²SCAN": 8.6}, "spread_in_decades": 0.5, "rate_over_that_with_D_for_every_moving_H": 1.7}, "reverse at 400 °C": {"log10_per_second": {"HSE06": 10.5, "HISS": 10.3, "r²SCAN": 10.6}, "spread_in_decades": 0.3, "rate_over_that_with_D_for_every_moving_H": 1.4}}, "electrons_in_HSE06": {"gap of orthorhombic Hf₀.₅Zr₀.₅O₂, eV": 5.57, "start": {"iao_charges": {"H262": -0.2, "Si154": 1.56, "Hf48": 1.62, "O197": -0.86}}, "top": {"iao_charges": {"H262": 0.29, "Si154": 0.96, "Hf48": 1.59, "O197": -0.79}, "localised orbitals over the valence edge of orthorhombic Hf₀.₅Zr₀.₅O₂": [{"eV": 2.2, "spin": "both", "filling": 1.0, "largest_shares": {"Si154": 0.38, "H262": 0.2, "O141": 0.08, "O197": 0.07}}]}, "end": {"iao_charges": {"H262": 0.45, "Si154": 0.96, "Hf48": 1.54, "O197": -0.78}, "localised orbitals over the valence edge of orthorhombic Hf₀.₅Zr₀.₅O₂": [{"eV": 2.04, "spin": "both", "filling": 1.0, "largest_shares": {"Si154": 0.49, "Hf48": 0.09, "O237": 0.07, "O250": 0.07}}]}}, "ends_in_HSE06": {"start": [{"atom": "H262", "bonds_angstrom": {"Si154": 1.467}}, {"atom": "Si154", "bonds_angstrom": {"H262": 1.467, "O237": 1.602, "O141": 1.607, "O242": 1.68}, "bond_angles_degrees": [105.8, 107.0, 108.8, 110.2, 110.9, 113.8]}, {"atom": "Hf48", "bonds_angstrom": {"O128": 1.982, "O197": 2.01, "O241": 2.057, "O118": 2.061, "O107": 2.095}}, {"atom": "O197", "bonds_angstrom": {"Si175": 1.62, "Hf48": 2.01, "Zr42": 2.592}, "bond_angles_degrees": [91.2, 99.4, 129.8]}], "end": [{"atom": "H262", "bonds_angstrom": {"O197": 0.961}}, {"atom": "Si154", "bonds_angstrom": {"O237": 1.656, "O141": 1.69, "O242": 1.866, "Hf48": 3.266}, "bond_angles_degrees": [90.7, 97.1, 98.5, 102.1, 123.0, 134.3]}, {"atom": "Hf48", "bonds_angstrom": {"O128": 1.99, "O241": 2.066, "O118": 2.066, "O197": 2.24, "O107": 2.316, "O250": 2.535, "Si154": 3.266}}, {"atom": "O197", "bonds_angstrom": {"H262": 0.961, "Si175": 1.684, "Hf48": 2.24}, "bond_angles_degrees": [104.9, 121.1, 121.6]}]}, "near_atoms_in_HSE06_angstrom": {"start": {"H262": [-0.95, 0.87, -0.15], "O197": [0.81, -1.17, -0.91], "Si175": [-0.45, -2.02, -0.34], "Si154": [-2.27, 0.88, 0.48], "Hf48": [0.86, 0.33, -2.25], "O240": [-0.27, 0.49, 2.44], "O193": [-0.53, -1.95, 1.28], "O250": [-1.74, -1.41, -1.12], "O241": [2.21, 1.2, -0.96], "Si166": [-1.19, -0.86, 2.31], "O141": [-2.5, -0.34, 1.51], "O128": [-0.56, 1.55, -2.89], "O132": [-0.13, -3.46, -1.09], "O237": [-2.55, 2.28, 1.21], "O242": [-3.41, 0.67, -0.74], "O118": [1.07, -1.3, -3.5], "O211": [2.19, 0.37, 3.18], "O196": [-2.15, 3.12, -1.19], "Zr42": [1.51, -3.14, -2.45], "O107": [2.13, 1.0, -3.77], "O97": [-1.62, -0.72, -4.14], "O243": [3.18, -2.82, -1.53], "Zr41": [3.88, 1.61, -2.66], "O210": [4.19, -1.14, 2.48], "O121": [3.97, -0.45, -3.0], "O199": [2.05, -5.64, -0.65]}, "top, those over 0.1 Å from the start": {"H262": [0.0, 0.0, 0.0], "O197": [0.53, -0.79, -0.42], "Si175": [-0.57, -2.04, -0.19], "Si154": [-1.94, 0.91, 0.33], "Hf48": [0.81, 0.42, -2.19], "O193": [-0.73, -2.06, 1.43], "O250": [-1.82, -1.61, -1.12], "O241": [2.14, 1.32, -0.93], "Si166": [-1.33, -0.83, 2.35], "O141": [-2.51, -0.22, 1.44], "O128": [-0.52, 1.64, -2.99], "O132": [0.03, -3.31, -1.0], "O237": [-2.36, 2.3, 1.11], "O242": [-3.31, 0.71, -0.86], "O118": [1.14, -1.31, -3.14], "O196": [-2.1, 3.22, -1.26], "Zr42": [1.64, -3.32, -2.38], "O243": [3.22, -2.71, -1.47], "O199": [2.02, -5.34, -0.92]}, "end, those over 0.1 Å from the start": {"H262": [1.61, -0.97, 0.32], "O197": [1.05, -1.18, -0.43], "Si175": [-0.38, -2.05, -0.25], "Si154": [-1.76, 0.96, 0.16], "Hf48": [0.6, 0.35, -2.01], "O240": [-0.15, 0.43, 2.41], "O193": [-0.62, -2.03, 1.35], "O250": [-1.28, -1.22, -1.34], "O241": [2.06, 1.23, -0.85], "Si166": [-1.23, -0.79, 2.25], "O141": [-2.34, -0.2, 1.25], "O128": [-0.57, 1.61, -3.0], "O237": [-2.23, 2.3, 1.03], "O242": [-3.24, 0.68, -0.94], "O118": [1.08, -1.3, -3.15], "O196": [-2.14, 3.23, -1.31], "Zr42": [1.63, -3.27, -2.44], "O107": [2.07, 1.0, -3.67], "O210": [4.29, -1.05, 2.41], "O199": [2.03, -5.48, -0.8]}}, "other_routes_in_r²SCAN": ["Its top lies 0.13 eV over the given one's."], "run_times": ["r²SCAN relaxation in our DFT code (261 atoms): 148 s on 16 vCPUs (AMD EPYC).", "r²SCAN single point with a search for lower states in our DFT code, 4 runs (261 atoms): 239 to 998 s each on 16 vCPUs (AMD EPYC, Intel Xeon).", "sketches of the reaction's routes from a model of springs: 4 s on 2 vCPUs (AMD EPYC).", "searches for saddles and their ends with a learned potential, and not DFT (261 atoms): 60 s on one shared H100.", "r²SCAN single point in our DFT code, 4 runs (261 atoms): 54 to 80 s each on 16 vCPUs (AMD EPYC, Intel Xeon).", "r²SCAN relaxation of a reaction's end in our DFT code, 4 runs (261 atoms): 142 to 326 s each on 16 vCPUs (AMD EPYC, Intel Xeon).", "r²SCAN elastic band in our DFT code, 2 runs (261 atoms): 679 to 1,174 s each on 16 vCPUs (AMD EPYC).", "HSE06 relaxation in our DFT code (261 atoms): 552 s on 16 vCPUs (AMD EPYC).", "HSE06 single point with a search for lower states in our DFT code (261 atoms): 51 s on one H200.", "HSE06 relaxation of a reaction's end in our DFT code, 2 runs (261 atoms): 942 to 1,185 s each on 16 vCPUs (AMD EPYC 9755, Intel Xeon).", "HSE06 elastic band in our DFT code (261 atoms): 7,494 s on 32 vCPUs (Intel Xeon).", "HSE06 single point with a search for lower states in our DFT code, 2 runs (261 atoms): 55 to 56 s each on one H100.", "HSE06 single point with a search for lower states in our DFT code (261 atoms): 2,023 s on 32 vCPUs (Intel Xeon).", "HISS single point with a search for lower states in our DFT code, 3 runs (261 atoms): 1,061 to 2,427 s each on 32 vCPUs (Intel Xeon).", "HISS single point with a search for lower states in our DFT code (261 atoms): 76 s on one H100.", "r²SCAN displacements of hydrogen in our DFT code, 3 runs (261 atoms): 219 to 329 s each on 16 vCPUs (AMD EPYC, Intel Xeon)."]}